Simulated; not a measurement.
{"formula": "CsKBi2O4", "space_group": "C2", "property": "band gap", "method": {"name": "HSE06, without phonons or spin–orbit coupling, but for the values that name the coupling", "program": "dft", "known_error": "In our tests on 150 semiconductors to which it gave 1 to 4 eV, HSE06 missed the measured gap by 0.3 eV on average, and was up to about 1 eV too narrow in ionic ones."}, "notes": ["HSE06's band edges were sought on its k-mesh, at points where the ground state's bands lie at or near their edges, and where its own levels pointed to a narrower gap. So a place that symmetry doesn't fix is usually taken from those bands, and is only rough.", "The change that spin–orbit coupling makes to the gap is from HSE06 made self-consistent with it.", "In our tests on 16 gaps under 4 eV, HSE06 with the coupling was 0.2 eV narrower than measured on average, and it can be 1 eV narrower in an ionic crystal.", "Coordinates of k are in the reciprocal axes of the conventional cell."], "values": {"band_gap_eV": 3.18, "gap_type": "indirect, but nearly direct", "valence_top_at": "zone-boundary point k = (0, 1, 0)", "conduction_bottom_at": "near k = (0.05, 1, 0.06)", "least_direct_gap_eV": 3.2, "least_direct_gap_at": "zone-boundary point k = (0, 1, 0)", "band_gap_with_spin_orbit_eV": 3.09, "least_direct_gap_with_spin_orbit_eV": 3.11}, "structure": {"cell": {"a": 8.121, "b": 8.906, "c": 5.963, "beta": 123.96}, "sites": [["Cs", "2a", 0, 0, 0], ["K", "2b", 0, 0.2687, 0.5], ["Bi", "2a", 0, 0.5499, 0], ["Bi", "2b", 0, 0.7366, 0.5], ["O", "4c", 0.1809, 0.5895, 0.4605], ["O", "4c", 0.1842, 0.699, 0.9696]], "relaxed_in": "r²SCAN", "starting_structure": "a calculated one from the Open Quantum Materials Database"}, "ground_state": {"method": "r²SCAN", "program": "dft", "energy_above_hull_meV_per_atom": 28, "band_gap_eV": 2.55, "band_gap_with_spin_orbit_eV": 2.45, "magnetic_order": "none"}, "notes_on_the_results": {"notes": ["At their nearest, the two edges' k-points lie 0.11 Å⁻¹ apart."]}, "run_times": {"this_property": ["HSE06 single point with band energies, 2 runs (8 atoms, bands at 3 k-points): 8 s (3×3×3 k-mesh) and 24 s (60 k-points) on 16 vCPUs (Intel Xeon).", "HSE06+SOC single point with band energies (8 atoms, 3×3×3 k-mesh, bands at 3 k-points): 71 s on 16 vCPUs (Intel Xeon).", "Together these used 27 vCPU-minutes."]}}